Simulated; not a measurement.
{"formula": "CaSbO2At", "space_group": "Cmcm", "property": "Mössbauer parameters", "of": {"nucleus": "121Sb"}, "method": {"name": "r²SCAN", "program": "dft", "known_error": "In our tests its isomer shifts missed 16 measured ones by 0.5 mm/s on average, and its quadrupole couplings missed 83 measured ones of various elements, three of them Sb's, by 10% in the median."}, "notes": ["The parameters are for atoms at rest. Velocities are for the γ ray of 37.13 keV. The coupling is eQVzz, for the ground level's tabulated quadrupole moment Q of −543 mb (Stone, IAEA, INDC(NDS)-0833, 2021).", "The isomer shift is against InSb, from the density at the nucleus by a straight line that is fitted to the measured shifts of 16 sites. In our tests that line put InSb itself at +0.47 mm/s, and not at zero. How well it ranks similar crystals hasn't been tested.", "Spin–orbit coupling is left out, which can move the gradients at and beside Sb and At. In our tests it moved some heavy elements' by next to nothing, and Bi's in Bi₂Se₃ by over half.", "The remaining notes are on the crystal's structure and ground state.", "Nearly all the compounds of At from which the hull is built are copies of like elements' compounds, so a missing competing phase is likelier than usual.", "Spin–orbit coupling, left out unless a result names it, is strong in At. In our r²SCAN tests it raised four astatides' formation energies by 0.2 eV per At atom, lowered KAtF₄'s by as much, and narrowed the astatides' gaps by up to 0.9 eV.", "The gap in r²SCAN is typically 20 to 30% too narrow, by our tests.", "With spin–orbit coupling a gap in r²SCAN is usually too narrow, so it needn't be nearer the real one than the gap without."], "structure": {"cell": {"a": 5.716, "b": 13.608, "c": 5.517}, "sites": [["Ca", "4c", 0, 0.0855, 0.25], ["Sb", "4c", 0, 0.4299, 0.25], ["O", "8e", 0.2724, 0, 0], ["At", "4c", 0, 0.7608, 0.25]], "relaxed_in": "r²SCAN", "starting_structure": "a guess, made by putting other elements into another crystal's structure, with its cell estimated from like compounds, by learned potentials and a fit to DFT's volumes"}, "values": {"sites": {"Sb": {"isomer_shift_mm_per_s": -4.79, "quadrupole_coupling_mm_per_s": 10.1, "Vzz_1e21_V_per_m2": -23.0, "asymmetry": 0.16, "Vzz_axis": "along b"}}}, "ground_state": {"method": "r²SCAN", "program": "dft", "energy_above_hull_meV_per_atom": 0, "magnetic_order": "none"}, "notes_on_the_results": {"notes": ["By Löwdin's projections, Sb's valence shell holds 1.73 s and 1.95 p electrons, of which the p orbital along the axis of Vzz holds 0.84 electrons, and the two across it 0.56 each on average. These counts move charge from anions to cations, so they compare only between sites with like neighbours, and to about 0.03 electron. In our tests such counts followed large changes of a gradient, but not always those of about 10%. In a few test crystals an s electron was worth about −19 mm/s of shift, and a p electron +1."]}, "run_times": {"this_property": ["r²SCAN single point with electric field gradients (10 atoms, 200 k-points): 24 s on 4 vCPUs (Intel Xeon).", "r²SCAN single point (10 atoms, 200 k-points): 33 s on 4 vCPUs (Intel Xeon).", "Together these used 3.8 vCPU-minutes."]}}